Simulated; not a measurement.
{"formula": "CaSn2N2", "space_group": "R-3m", "property": "lattice thermal conductivity", "of": {"temperature_K": 600}, "method": {"name": "the phonons' Boltzmann equation with three-phonon, four-phonon and isotope scattering, and wave-like tunnelling between branches, on forces from r²SCAN+rVV10", "program": "The DFT code, phono3py 4.13 and FourPhonon 1.3, with our own scripts for the force constants", "known_error": "In our test of r²SCAN+rVV10 near 300 K on 14 crystals of layers or chains, and none of molecules, it was typically a factor of 1.4 from the measured value, and mostly too high."}, "notes": ["The crystal is taken as perfectly ordered, and any mixing of its elements on one kind of site, as in a solid solution, would usually lower the conductivity, and greatly if their masses differ widely.", "The conductivity is a mean over directions, for the perfect lattice as it is at 0 K, whether or not that survives to this temperature.", "The force constants were fitted to the forces in 114 randomly displaced supercells, with Born charges found by perturbation theory with r²SCAN.", "The strongest bonds set the cubic forces' share, which says little of a loosely held atom.", "The carriers' medians are weighted by the heat that each mode carries, and that of the free path needn't be the product of the other two. These medians follow whichever modes still carry the heat, so more scattering can raise them.", "Branches are counted from the lowest at each wavevector.", "The phonons' mesh has 2,601 wavevectors, and a listed mode's share of the heat is that of all its equivalent wavevectors together. The modes nearest Γ also stand for the longer waves that the mesh misses, so their shares, and those of the lowest frequencies, depend on the mesh.", "Tunnelling between branches is in the conductivity, and is left out of the shares of the heat and of the medians.", "Wavevectors q are in the reciprocal axes of the conventional cell.", "The values leave out spin–orbit coupling.", "The remaining notes are on the crystal's structure and ground state.", "The gap in r²SCAN+rVV10 is typically 20 to 30% too narrow, by our tests."], "caution": "Some of these results are doubtful; see the notes after them.", "values": {"conductivity_W_per_m_K": 5.1, "conductivity_by_axis_W_per_m_K": null, "isotopically_pure_conductivity_W_per_m_K": 5.2, "conductivity_in_100_nm_grains_W_per_m_K": 3.9, "frequency_below_which_heat_is_carried_in_100_nm_grains_cm-1": {"50%": 88, "90%": 241}, "percent_of_heat_by_the_lowest_three_branches_in_100_nm_grains": 60, "lattice_thermal_diffusivity_mm2_per_s": 2.3, "isochoric_heat_capacity_MJ_per_m3_K": 2.17, "heat_carriers": {"median_free_path_nm": 17, "median_speed_km_per_s": 2.6, "median_lifetime_ps": 5.3, "percent_of_heat_capacity_that_carries_half_the_heat": 2.3}, "frequency_below_which_heat_is_carried_cm-1": {"50%": 71, "90%": 216}, "percent_of_heat_by_frequency_cm-1": {"0 to 50": 39, "50 to 100": 29, "100 to 150": 17, "150 to 200": 3, "200 to 250": 5, "250 to 300": 3, "over 300": 3}, "percent_of_heat_by_branch": {"1": 25, "2": 17, "3": 26, "4": 8, "5": 6, "6": 4, "7 to 15": 14}, "modes_that_carry_the_most_heat": [{"branch": 3, "at": "q = (0, 0, 1/3)", "equivalent_wavevectors": 2, "frequency_cm-1": 10, "speed_km_per_s": 2.5, "lifetime_ps": 680, "percent_of_heat": 3.6}, {"branch": 3, "at": "q = (1/17, 0, 0)", "equivalent_wavevectors": 6, "frequency_cm-1": 38, "speed_km_per_s": 5.4, "lifetime_ps": 17, "percent_of_heat": 2.2}, {"branch": 3, "at": "q = (1/17, 0, 1/3)", "equivalent_wavevectors": 6, "frequency_cm-1": 37, "speed_km_per_s": 5.3, "lifetime_ps": 18, "percent_of_heat": 1.8}, {"branch": 3, "at": "q = (0, 1/17, 1/3)", "equivalent_wavevectors": 6, "frequency_cm-1": 38, "speed_km_per_s": 5.3, "lifetime_ps": 16, "percent_of_heat": 1.6}, {"branch": 1, "at": "q = (0, 1/17, 1/3)", "equivalent_wavevectors": 6, "frequency_cm-1": 14, "speed_km_per_s": 2.1, "lifetime_ps": 83, "percent_of_heat": 1.3}, {"branch": 3, "at": "q = (1/17, 0, 2/3)", "equivalent_wavevectors": 6, "frequency_cm-1": 38, "speed_km_per_s": 5.0, "lifetime_ps": 18, "percent_of_heat": 1.3}, {"branch": 2, "at": "q = (1/17, 0, 0)", "equivalent_wavevectors": 6, "frequency_cm-1": 23, "speed_km_per_s": 3.2, "lifetime_ps": 24, "percent_of_heat": 1.2}, {"branch": 3, "at": "q = (0, 1/17, 2/3)", "equivalent_wavevectors": 6, "frequency_cm-1": 40, "speed_km_per_s": 5.1, "lifetime_ps": 15, "percent_of_heat": 1.1}], "heat_capacity_weighted_anharmonic_linewidth_percent_of_frequency": 4.3, "cubic_forces_at_classical_thermal_displacements_percent_of_harmonic": 24, "four_phonon_percent_of_heat_carrying_phonons_scattering": 8, "tunnelling_percent_of_conductivity": 4}, "structure": {"cell": {"a": 3.344, "c": 28.279}, "sites": [["Ca", "3a", 0, 0, 0], ["Sn", "6c", 0, 0, 0.2356], ["N", "6c", 0, 0, 0.3873]], "relaxed_in": "r²SCAN+rVV10", "starting_structure": "a calculated one from the Alexandria database"}, "ground_state": {"method": "r²SCAN+rVV10", "program": "dft", "energy_above_hull_meV_per_atom": 98, "magnetic_order": "none"}, "notes_on_the_results": {"notes": ["The values by direction aren't settled, since the mesh of phonons is too coarse for them.", "The conductivity would be 10% higher without four-phonon scattering, and 4% lower in the relaxation-time approximation.", "Our own correction for the longest sound waves, which phono3py's mesh samples poorly, gives 6% of the conductivity.", "The grains' walls are taken to scatter every phonon. The conductivity in grains includes 0.20 W/(m K) of tunnelling, which was calculated again with the walls' scattering added to the modes' widths.", "Tunnelling isn't calculated again for the mean values without four-phonon scattering and with one isotope of each element, but is held at 0.20 W/(m K).", "By the fitted force constants, the lowest optical mode at Γ is 65 cm⁻¹, moving the atoms mostly perpendicular to c, with 97% of its kinetic energy on Sn; and the lowest mode of the waves that double the cell, at q = (0, 0, 3/2), is 15 cm⁻¹, moving the atoms mostly perpendicular to c, with 78% of its kinetic energy on Sn and 13% on Ca. Under 40 cm⁻¹ the fit can be off by tens of cm⁻¹, and can hide a weak instability. A mode can be low because its atoms are heavy, so these shares needn't show which atom is held most loosely.", "At 600 K its phonons are strongly damped. Heat then also shifts their frequencies, which is left out, and can change the value by a third or more.", "A separate calculation of its harmonic spectrum, by frozen waves, found no imaginary mode at its own wavevectors."]}, "run_times": {"this_property": ["Drawing of randomly displaced supercells: 1 s on 4 vCPUs (AMD EPYC).", "r²SCAN+rVV10 single point, 44 runs: from 6 s (30 atoms, 12 k-points) to 18 s (30 atoms, 36 k-points) on 16 vCPUs (AMD EPYC), summing to 6.3 min.", "r²SCAN+rVV10 single point, 74 runs: from 11 s (20 atoms, 18 k-points) to 21 s (30 atoms, 10 k-points) on 4 vCPUs (AMD EPYC), summing to 18 min.", "r²SCAN DFPT permittivity and Born charges with their ground state (5 atoms, 169 k-points, further k-points of its own for the field's response): 40 s on 4 vCPUs (AMD EPYC).", "phono3py and FourPhonon, phonon Boltzmann transport with three-phonon scattering and randomly sampled four-phonon processes, after a fit of force constants to given forces (5 atoms, 2,601 three-phonon q-points): 4.4 min on 16 vCPUs (AMD EPYC).", "Together these used 4.1 vCPU-hours."]}}